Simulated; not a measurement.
{"formula": "CaZn2Al5", "space_group": "Immm", "property": "plasma frequency and Fermi velocity", "method": {"name": "r²SCAN", "program": "The DFT code and BoltzTraP2 26.3.1", "known_error": "In our tests on 28 metals, its plasma frequencies missed the measured ones by 13% in the median and were mostly too high, most of all in the magnets Fe and FeSn, at 1.7 and 2.6 times the measured."}, "notes": ["BoltzTraP2 interpolated the bands from 14775 irreducible k-points. The sums over the Fermi surface are at 300 K, without spin–orbit coupling. The plasma frequency is Drude's, unscreened. All electrons are taken to have one mean free path λ, which isn't calculated. Correlations that make electrons heavier are left out."], "values": {"plasma_frequency_eV": 4.05, "rms_fermi_velocity_1e5_m_per_s": 6.96, "resistivity_times_mean_free_path_1e-16_ohm_m2": 23.2, "lowest_plasma_frequency_eV": 3.19, "highest_plasma_frequency_eV": 5.01, "resistivity_times_mean_free_path_along_best_axis_1e-16_ohm_m2": 16.3, "resistivity_times_mean_free_path_along_worst_axis_1e-16_ohm_m2": 30.6}, "structure": {"cell": {"a": 4.05, "b": 7.365, "c": 9.801}, "sites": [["Ca", "2a", 0, 0, 0], ["Zn", "4j", 0.5, 0, 0.2408], ["Al", "2d", 0.5, 0, 0.5], ["Al", "8l", 0, 0.1853, 0.3571]], "relaxed_in": "r²SCAN", "starting_structure": "a calculated one from the Alexandria database"}, "ground_state": {"method": "r²SCAN", "program": "dft", "energy_above_hull_meV_per_atom": 55, "magnetic_order": "none"}, "notes_on_the_results": {"notes": ["The plasma frequency is 5.01 eV along a, 3.72 along c and 3.19 along b, with a root mean square of 4.05. On their own k-mesh, these sums have 0.24 states per eV and atom at the Fermi level.", "The resistivity times λ is 16.3 × 10⁻¹⁶ Ω m² along a, 28.3 along c and 30.6 along b, with a harmonic mean of 23.2."]}, "run_times": {"this_property": ["r²SCAN single point with band energies (8 atoms, 288 k-points, bands at 98 k-points): 12 s on 4 vCPUs (AMD EPYC).", "r²SCAN single point with band energies, 15 runs (8 atoms, 288 k-points): from 8 s (bands at 320 k-points) to 34 s (bands at 2,955 k-points) on 16 vCPUs (AMD EPYC), summing to 4.6 min.", "BoltzTraP2, band interpolation and Boltzmann transport, 4 runs (8 atoms, 6 bands): from 9 s (98 irreducible k-points) to 29 s (1,976 irreducible k-points) on 4 vCPUs (Intel Xeon), summing to 65 s.", "BoltzTraP2, band interpolation and Boltzmann transport, 2 runs (8 atoms, 6 bands): 89 s (5,541 irreducible k-points) and 15 min (14,775 irreducible k-points) on 32 vCPUs.", "Together these used 9.9 vCPU-hours."]}}